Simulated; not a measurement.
{"formula": "Sc3Ag2Au", "space_group": "P4/mmm", "property": "electric field gradients and quadrupole couplings", "method": {"name": "r²SCAN", "program": "dft", "known_error": "These runs use's own PAW data, which differ from the ground state's."}, "notes": ["The gradients are for atoms at rest. Vzz is the tensor's principal value of largest size. A coupling is the size of eQVzz/h, for the isotope's tabulated quadrupole moment Q (Stone, IAEA, INDC(NDS)-0833, 2021). A site's number counts its element's sites in the structure's order.", "Spin–orbit coupling is left out, which can move the gradients at and beside Au. In our tests it moved some heavy elements' by next to nothing, and Bi's in Bi₂Se₃ by over half."], "caution": "Some of these results are doubtful; see the notes after them.", "values": {"sites": {"Sc1": {"Vzz_1e21_V_per_m2": -0.31, "asymmetry": 0.0, "isotope": "45Sc", "quadrupole_coupling_size_MHz": 1.64, "highest_NQR_line_MHz": 0.352}, "Sc2": {"Vzz_1e21_V_per_m2": 0.14, "asymmetry": 0.0, "isotope": "45Sc", "quadrupole_coupling_size_MHz": 0.749, "highest_NQR_line_MHz": 0.161}, "Ag": {"Vzz_1e21_V_per_m2": 1.05, "asymmetry": 0.0}, "Au": {"Vzz_1e21_V_per_m2": -6.38, "asymmetry": 0.0, "Vzz_axis": "along c", "isotope": "197Au", "quadrupole_coupling_size_MHz": 84.3, "highest_NQR_line_MHz": 42.2}}}, "structure": {"cell": {"a": 3.409, "c": 10.181}, "sites": [["Sc", "1a", 0, 0, 0], ["Sc", "2g", 0, 0, 0.3372], ["Ag", "2h", 0.5, 0.5, 0.1674], ["Au", "1d", 0.5, 0.5, 0.5]], "relaxed_in": "r²SCAN", "starting_structure": "a calculated one from the Alexandria database"}, "ground_state": {"method": "r²SCAN", "program": "dft", "energy_above_hull_meV_per_atom": 34, "magnetic_order": "none"}, "notes_on_the_results": {"notes": ["By Löwdin's projections in the DFT code, Au's d orbitals hold 9.59 electrons, and dxy + dx²−y² − (dxz + dyz)/2 − dz² is +0.01, with z along the axis of Vzz. These counts move charge from anions to cations, so they compare only between sites with like neighbours, and to about 0.03 electron. A positive imbalance makes Vzz more positive, but uneven p orbitals, which aren't counted, often outweigh it.", "The gradient at Au is less sure than the known error says. Those of linear gold(I) were 11 to 38% too small, and those of square-planar gold(III) up to 1.9 mm/s off, most of all where the measured one is near zero.", "At Sc1, Sc2 and Ag, a coarser mesh of k-points may change the gradient by up to a quarter, or by 0.04 × 10²¹ V/m² where it is small."]}, "run_times": {"this_property": ["r²SCAN single point with electric field gradients (6 atoms, 3,380 k-points): 85 s on 4 vCPUs (Intel Xeon).", "r²SCAN single point with electric field gradients on a coarser k-mesh as a check (6 atoms, 1,568 k-points): 15 s on 4 vCPUs (Intel Xeon).", "r²SCAN single point (6 atoms, 726 k-points): 14 s on 4 vCPUs (AMD EPYC).", "Together these used 7.6 vCPU-minutes."]}}